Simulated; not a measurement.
{"title": "H₂O adding across the Si–N back bond (to *NH) of (*N)₂(*NH)Si(OH), with NH₃ as the proton's relay, on β-Si₃N₄(0001) with 6.0 NH₂ and 6.0 NH per nm²", "sort": "addition across a back bond", "process": "chemical etching, by neutral molecules or atoms in a vacuum, with no ions, light or solvent", "equation": "(*N)₂(*NH)Si(OH) + H₂O(g) + NH₃(g) → (*N)₂Si(OH)₂···*NH₂ + NH₃(g)", "notation": "A star marks an atom that is bound to the rest of the solid, a dot a dangling bond, and (g) one molecule or atom in the gas.", "surface": "β-Si₃N₄(0001) with 6.0 NH₂ and 6.0 NH per nm². On the reacting Si atom, OH took the place of NH₂.", "molecules": ["H₂O, water", "NH₃, ammonia"], "series": [{"series": "A molecule breaks one of a surface atom's bonds (the etchant: H₂O; the surface: β-Si₃N₄(0001) with 6.0 NH₂ and 6.0 NH per nm²; the site: 1; the bond: to *NH (a back bond); the atom's end groups: (OH); the atom's bonds to the solid: 3)", "what_changes": "the proton's relay", "here": "NH₃"}, {"series": "A molecule breaks one of a surface atom's bonds (the etchant: H₂O; the proton's relay: NH₃; the surface: β-Si₃N₄(0001) with 6.0 NH₂ and 6.0 NH per nm²; the site: 1; the atom's end groups: (OH); the atom's bonds to the solid: 3; the kind of bond: one to the solid)", "what_changes": "the bond", "here": "to *NH (a back bond)"}, {"series": "A molecule breaks one of a surface atom's bonds (the etchant: H₂O; the proton's relay: NH₃; the atom's end groups: (OH); the atom's bonds to the solid: 3; the kind of bond: one to the solid)", "what_changes": "the surface and its site, and where an atom has unlike bonds the one that breaks", "here": "β-Si₃N₄(0001) with 6.0 NH₂ and 6.0 NH per nm²; site 1; (*N)₂(*NH)Si(OH); bond to *NH (a back bond)"}, {"series": "A molecule breaks one of a surface atom's bonds (the etchant: H₂O; the proton's relay: NH₃; the surface: β-Si₃N₄(0001) with 6.0 NH₂ and 6.0 NH per nm²; the site: 1; the atom's end groups at first: (OH); the kind of bond: one to the solid; the earlier steps' gas: H₂O)", "what_changes": "the number of earlier steps on that atom, and where an atom has unlike bonds the one that breaks", "here": "0, (*N)₂(*NH)Si(OH), bond to *NH (a back bond)"}], "method": {"slab": "The slab was cut from the bulk crystal, with five atomic planes. Its lowest layers are held at the bulk's places, and their cut bonds are capped with H. Its top was annealed with the learned potential PET-MAD-S 1.6, and r²SCAN+rVV10 then chose among several forms. For this record DFT relaxed all but the 60 held atoms of the slab's 158 (Si₄₅N₆₈H₄₄O), in a periodic cell of 13.16 by 13.16 Å at 120° (1.50 nm²) that is 25 Å high. The cell's sides and the held atoms' places were set beforehand, with our DFT code, another plane-wave PAW code.", "dft": "Plane-wave PAW DFT in VASP 6.6.1, with a cutoff of 500 eV, the Γ point alone, Gaussian smearing of 0.01 eV and a dipole correction. Each gas is one molecule in a box, at the same cutoff. The PAW datasets are VASP's H_GW, N_GW_new, O_GW_new and Si, whose projectors are applied in real space on slabs. Structures were converged on r²SCAN+rVV10's own forces, to 0.03 eV/Å unless a doubt says otherwise, by our optimiser, in which a learned potential only chooses the next point. Each energy is then a single point from a fresh start, with its total moment held at a whole number. Where a closed shell on a slab had orbitals that polarise easily, or a narrow gap, a start with opposed moments was tried too, and a triplet if that won, if the gap was narrow or, in r²SCAN+rVV10, if one atom had filled and empty levels close together. A molecule with a small gap was tried at other total moments. Other methods began from r²SCAN+rVV10's moments, and on a slab kept an open shell's total. The lowest state is given, and that search can miss a lower one. The values in HSE06-D3(BJ), rev-vdW-DF2 and RPBE are such single points on r²SCAN+rVV10's structures, and not those methods' own minima or saddles. RPBE has no dispersion term, so can put a state that dispersion binds, as it does a large adsorbed molecule, far too high. Short launches in RPBE start each run, seed its spins, and print the charges of r²SCAN+rVV10's orbitals, which they then hold still. Their energies and forces, of which VASP can warn, aren't used. HSE06's exact exchange is on VASP's coarser grid (PRECFOCK = Fast), which by an estimate puts about 1% of such cases off by 0.02 to 0.05 eV, or over 10% of a small value.", "search": "Paths were searched with the potential PET-MAD (PET-MAD-S 1.6, learned from r²SCAN without spin), with D3(BJ) added. From 1 choice of reacting atoms it relaxed 178 poses with the bonds half made, tried to climb from 28 of them to saddles, and drove the bonds from 16 other starts, and found 30 paths, repeats included. 6 of the lowest paths were then tried in DFT. Each saddle has a negative curvature in DFT, and was followed down on both sides. A lower path, or another reaction altogether, may exist. Any barrier between the gas and the path's start wasn't searched for in DFT. Beside those counts, a second search from 32 new starts, with another learned potential, offered DFT two further paths. The lowest product was also sought by a second search, from new starts. Adsorbed forms were then sought again, by 234 relaxations on PET-MAD, this time also keeping those in which a proton passes to a base. DFT relaxed none of the new forms. ", "zero_point_terms": "They are harmonic, from the vibrations of 18 atoms at and around the reacting bonds, with all the others held. DFT's are from central differences of 0.03 Å, which soften the turning of an X–H, so that a free H₂'s or HF's reads up to about 200i cm⁻¹. "}, "known_errors": ["Where 17 saddles from the same search were set against experiments, mostly for small molecules on silicon and metals, r²SCAN+rVV10's energy from the gas was off by 0.38 eV on average (70% of their mean size), and too low in 16. Against seven measured activation energies of eliminations from silanes, halodisilanes and germanes in the gas, r²SCAN+rVV10 with zero-point terms was off by 0.18 eV on average (8%), and missed our mark on the changes between like reactions (0.28 eV off, or about 100% of their mean size). On those molecules ωB97M-V (7%) and CCSD(T) (5%) met our marks. The highest step of one atom's removal didn't predict the measured activation energies of eight whole etches of Si and SiO₂, and missed our mark. Three of those, all by halogens or their atoms, had a stage for which no path to a stable product was found, and the other five were off by 0.8 eV on average (about 80%). These checks, and any counts of repeated searches, are from calculations in our DFT code, another code. The quickest 26 of 28 steps that were searched afresh in both codes had the same sort of outcome, though in one a search found only a part of the path. Their r²SCAN+rVV10 barriers and other energies differed by a mean 0.018 eV (under 2%), and by at most 0.05 eV but for two reaction energies (0.13 and 0.28 eV), whose searches probably found different products. The other 2 weren't compared.", "In a random 44 steps with a whole barrier, a harder search from another seed moved that by a mean 0.04 eV (3%), and lowered no highest saddle by over 0.05 eV, but in two it found only a barrier 0.3 or 0.5 eV (5 or 48%) higher. Of eight with a partial or stray path, it lowered one by 1.05 eV (75% of those barriers' mean). Of 11 with no barrier, it gave a saddle in one. ", "Energies are electronic ones, extrapolated to no smearing, with no zero-point, thermal or entropy terms and no spin–orbit coupling. They hold for this slab and coverage, and the slab's size wasn't varied for this case.", "A lower adsorbed form may still lie nearby. "], "doubts": ["The crystal's own narrow channels run straight through the slab, to its held back.", "Some of these results are doubtful; see the notes after them."], "reacting_bonds": {"mechanism_searched": "The reacting Si atom gains OH, and its N gains H. The proton goes by way of NH₃, which takes it and gives up one of its own. The learned potential found no product in which those two stay apart, so they may keep a dative bond (···).", "site_and_mechanism": "by a relay", "bonds_to_form": ["Si85–O159", "N162–H160", "N99–H163"], "bonds_to_break": ["O159–H160", "N162–H163"], "bonds_free_to_break_or_stay": ["Si85–N99"]}, "outcome": "Two saddles were found on the path. The step's largest rise is from the path's start to the products apart. On the way other bonds change, and later change back (in intermediate 1, N140–H163 formed). A proton is held on the way by the surface's own N, so the surface helps this path as a base or a relay would. The relay gives its proton to a neighbouring NH₂, which delivers one without the relay. The two intermediates are alike but for the numbering of that group's H atoms. ", "values": [{"quantity": "barrier", "definition": "The energy of saddle 1 less that of the path's start. It's the path's largest rise from a minimum to a later saddle.", "eV": {"r²SCAN+rVV10": 1.92, "HSE06-D3(BJ)": 2.08, "rev-vdW-DF2": 1.85, "RPBE": 2.36}, "agreement": "The slab's 3 methods with dispersion span 0.23 eV, or 12% of r²SCAN+rVV10's value.", "zero_point_term_to_add_eV": {"r²SCAN+rVV10": -0.06}}, {"quantity": "saddle's energy from the gas", "definition": "The energy of saddle 1 less that of the reactants apart. It's negative where the saddle lies below the gas's level.", "eV": {"r²SCAN+rVV10": 0.96, "HSE06-D3(BJ)": 1.17, "rev-vdW-DF2": 0.98, "RPBE": 2.05}, "agreement": "The slab's 3 methods with dispersion agree on the sign, and span 0.21 eV, or 22% of r²SCAN+rVV10's value. RPBE, without dispersion, has the same sign as r²SCAN+rVV10.", "zero_point_term_to_add_eV": {"r²SCAN+rVV10": 0.11}}, {"quantity": "reverse barrier", "definition": "The energy of saddle 1 less that of the path's end. It's the largest such rise on the way back from the path's end.", "eV": {"r²SCAN+rVV10": 0.27, "HSE06-D3(BJ)": 0.36, "rev-vdW-DF2": 0.24, "RPBE": 0.29}, "agreement": "The slab's 3 methods with dispersion span 0.12 eV, or 44% of r²SCAN+rVV10's value.", "zero_point_term_to_add_eV": {"r²SCAN+rVV10": -0.09}}, {"quantity": "largest rise", "definition": "Each method's own largest rise from one state to a later one, between the reactants and the products, among the states that it calculated. In r²SCAN+rVV10 it's from the path's start to the products apart. In r²SCAN+rVV10 its surface after the step lies 0.20 eV above the lowest product found, so a better way to the gas may need up to that much less.", "eV": {"r²SCAN+rVV10": 2.12, "HSE06-D3(BJ)": 2.18, "rev-vdW-DF2": 2.04, "RPBE": 2.36}, "agreement": "The slab's 3 methods with dispersion span 0.14 eV, or 7% of r²SCAN+rVV10's value.", "zero_point_term_to_add_eV": {"r²SCAN+rVV10": -0.04}}, {"quantity": "adsorption energy", "definition": "The energy of the path's start less that of the reactants apart. It's negative where the gas binds, before it reacts. Only places near the reacting sites were searched.", "eV": {"r²SCAN+rVV10": -0.96, "HSE06-D3(BJ)": -0.91, "rev-vdW-DF2": -0.87, "RPBE": -0.31}, "agreement": "The slab's 3 methods with dispersion agree on the sign, and span 0.09 eV, or 9% of r²SCAN+rVV10's value. RPBE, without dispersion, has the same sign as r²SCAN+rVV10.", "zero_point_term_to_add_eV": {"r²SCAN+rVV10": 0.18}}, {"quantity": "reaction energy", "definition": "The energy of the products apart less that of the reactants apart. It's negative where the step releases energy. The surface after was relaxed from this path's end, and may not be in its lowest form.", "eV": {"r²SCAN+rVV10": 1.16, "HSE06-D3(BJ)": 1.27, "rev-vdW-DF2": 1.17, "RPBE": 1.8}, "agreement": "The slab's 3 methods with dispersion agree on the sign, and span 0.11 eV, or 9% of r²SCAN+rVV10's value. RPBE, without dispersion, has the same sign as r²SCAN+rVV10.", "zero_point_term_to_add_eV": {"r²SCAN+rVV10": 0.14}}, {"quantity": "reaction energy to the lowest product found", "definition": "The same equation's energy, to the lowest product of a separate search over sites and conformers, which a learned potential proposed and DFT relaxed. No path to that product is given. This case's series take this value. Its route or site: by a relay. In it Si85 is bonded to O157, O159, N79, N94 and N99; N99 is bonded to H132, H163, Si72 and Si85; O159 is bonded to H161 and Si85; H163 is bonded to N99.", "eV": {"r²SCAN+rVV10": 0.96, "HSE06-D3(BJ)": 1.08, "rev-vdW-DF2": 0.98, "RPBE": 1.73}, "agreement": "The slab's 3 methods with dispersion agree on the sign, and span 0.12 eV, or 13% of r²SCAN+rVV10's value. RPBE, without dispersion, has the same sign as r²SCAN+rVV10."}, {"quantity": "reaction energy before anything leaves", "definition": "The energy of the path's end less that of the reactants apart.", "eV": {"r²SCAN+rVV10": 0.7, "HSE06-D3(BJ)": 0.81, "rev-vdW-DF2": 0.74, "RPBE": 1.76}, "agreement": "The slab's 3 methods with dispersion agree on the sign, and span 0.11 eV, or 16% of r²SCAN+rVV10's value. RPBE, without dispersion, has the same sign as r²SCAN+rVV10.", "zero_point_term_to_add_eV": {"r²SCAN+rVV10": 0.2}}, {"quantity": "desorption energy of what leaves", "definition": "The energy of the products apart less that of the path's end. It includes the surface's relaxation afterwards, and no barrier to it was searched for. In r²SCAN+rVV10 its surface after the step lies 0.20 eV above the lowest product found, so a better way to the gas may need up to that much less.", "eV": {"r²SCAN+rVV10": 0.46, "HSE06-D3(BJ)": 0.46, "rev-vdW-DF2": 0.43, "RPBE": 0.04}, "agreement": "The slab's 3 methods with dispersion agree on the sign, and span 0.03 eV, or 7% of r²SCAN+rVV10's value. RPBE, without dispersion, has the same sign as r²SCAN+rVV10.", "zero_point_term_to_add_eV": {"r²SCAN+rVV10": -0.06}}], "rate_constants": {"about": "log₁₀ of rates in s⁻¹ over one saddle at one site, by harmonic transition-state theory. Each takes its method's energies, and r²SCAN+rVV10's quantum vibrations of the atoms that the zero-point terms cover, with those under 50 cm⁻¹ raised to that. The spread is that of the methods with dispersion. It isn't the whole error, since tunnelling, other paths, anharmonic motion and the other atoms' entropy are left out. None is given where a barrier is too low for the theory, or from a molecule that the method binds by under 3kT. They haven't been checked against measurements, and aren't rates of growth or etching.", "tables": [{"of": "From the path's start over saddle 1. The molecule can desorb instead, so this doesn't rank gases by how readily they react. The products lie above this saddle, so the whole step can be far slower.", "rates": [{"celsius": 25, "log10_per_second": {"r²SCAN+rVV10": -20.2, "HSE06-D3(BJ)": -23.0, "rev-vdW-DF2": -19.1, "RPBE": -27.7}, "spread_in_decades": 3.9}, {"celsius": 250, "log10_per_second": {"r²SCAN+rVV10": -7.1, "HSE06-D3(BJ)": -8.6, "rev-vdW-DF2": -6.4, "RPBE": -11.3}, "spread_in_decades": 2.2}, {"celsius": 600, "log10_per_second": {"r²SCAN+rVV10": -0.1, "HSE06-D3(BJ)": -1.0, "rev-vdW-DF2": 0.3, "RPBE": null}, "spread_in_decades": 1.3}]}, {"of": "Backwards from the path's end over saddle 1. The molecule can desorb instead, so this doesn't rank gases by how readily they react.", "rates": [{"celsius": 25, "log10_per_second": {"r²SCAN+rVV10": 9.2, "HSE06-D3(BJ)": 7.7, "rev-vdW-DF2": 9.7, "RPBE": null}, "spread_in_decades": 2.0}, {"celsius": 250, "log10_per_second": {"r²SCAN+rVV10": 10.5, "HSE06-D3(BJ)": 9.6, "rev-vdW-DF2": 10.8, "RPBE": null}, "spread_in_decades": 1.2}, {"celsius": 600, "log10_per_second": {"r²SCAN+rVV10": 11.2, "HSE06-D3(BJ)": 10.7, "rev-vdW-DF2": 11.4, "RPBE": null}, "spread_in_decades": 0.7}]}]}, "notes": ["Where two minima follow each other on the path, the saddle between them wasn't located. They can differ in conformation or in bonding."], "states": {"about": "All of these are r²SCAN+rVV10's, unless a key names another method. An atom's number is its place in the cell, and a bonded neighbour is any atom within about 1.3 times the sum of the covalent radii, which at a saddle can be a mere contact. Energies count from the surface before the step, with any arriving gas far away. An imaginary wavenumber is from DFT's curvature along a direction that the optimiser's model gave, so its size is roughly a lower limit. Stiff vibrations are the harmonic ones above 1300 cm⁻¹, of the atoms around the reacting bonds alone. A slab's gap and edges are those of the whole thin slab at its k-points, surface states and underside included, so they aren't the material's own. Where a molecule has no bound empty level, its LUMO is a state of its box. The dipole is the whole cell's, and is positive where its positive end is on top. Bader's charges are from VASP's smooth valence density, in basins that critic2 found, and in tests lay up to 0.23 e from those of our DFT code (about 6% of Si's, and 10% of H's). ", "in_order": [{"state": "the surface before the step", "is": "a minimum", "lengths_Å": {"Si85–N99": 1.71}, "stiff_vibrations_per_cm": [1531, 3390, 3432, 3505, 3603], "bonded_neighbours_Å": {"Si85": "O157 1.64, N99 1.71, N94 1.72, N79 1.74", "N99": "H132 1.02, Si85 1.71, Si72 1.71"}, "bader_charges_e": {"Si85": 3.13, "N99": -2.02}, "gap_eV": {"r²SCAN+rVV10": 3.91, "HSE06-D3(BJ)": 4.39}, "band_edges_from_the_vacuum_eV": {"r²SCAN+rVV10": {"highest_filled": -4.49, "lowest_empty": -0.58}, "HSE06-D3(BJ)": {"highest_filled": -5.08, "lowest_empty": -0.69}}, "dipole_e_Å": 0.55, "angles_deg": {"Si85–N99–Si72": 128}}, {"state": "the first arriving gas", "is": "a molecule of H₂O", "lengths_Å": {"O159–H160": 0.96}, "stiff_vibrations_per_cm": [1629, 3778, 3882], "bonded_neighbours_Å": {"O159": "H160 0.96, H161 0.96", "H160": "O159 0.96"}, "bader_charges_e": {"O159": -1.25, "H160": 0.62}, "homo_lumo_gap_eV": {"r²SCAN+rVV10": 7.19, "HSE06-D3(BJ)": 7.95}}, {"state": "the second arriving gas", "is": "a molecule of NH₃", "lengths_Å": {"N162–H163": 1.01}, "stiff_vibrations_per_cm": [1663, 1665, 3449, 3570, 3574], "bonded_neighbours_Å": {"N162": "H164 1.01, H163 1.01, H165 1.01", "H163": "N162 1.01"}, "bader_charges_e": {"N162": -1.23, "H163": 0.41}, "homo_lumo_gap_eV": {"r²SCAN+rVV10": 6.21, "HSE06-D3(BJ)": 6.75}}, {"state": "the path's start", "is": "a minimum", "energy_eV": -0.96, "lengths_Å": {"Si85–O159": 3.66, "N162–H160": 1.96, "N99–H163": 3.46, "O159–H160": 0.98, "N162–H163": 1.02, "Si85–N99": 1.71}, "bonded_neighbours_Å": {"Si85": "O157 1.65, N99 1.71, N94 1.71, N79 1.73", "N99": "H132 1.02, Si85 1.71, Si72 1.71", "O159": "H161 0.97, H160 0.98", "H160": "O159 0.98", "N162": "H164 1.01, H165 1.02, H163 1.02", "H163": "N162 1.02"}, "bader_charges_e": {"Si85": 3.13, "N99": -2.02, "O159": -1.33, "H160": 0.66, "N162": -1.28, "H163": 0.46, "sum over the atoms from the gas": -0.02}, "gap_eV": {"r²SCAN+rVV10": 3.91, "HSE06-D3(BJ)": 4.43}, "dipole_e_Å": 0.27}, {"state": "saddle 1", "is": "a saddle", "energy_eV": 0.96, "lengths_Å": {"Si85–O159": 2.0, "N162–H160": 1.06, "N99–H163": 2.89, "O159–H160": 1.7, "N162–H163": 1.3, "Si85–N99": 1.73}, "angles_deg": {"H160–O159–Si85": 130, "N99–Si85–O159": 82, "O159–H160–N162": 161, "H163–N162–H160": 98, "N162–H163–N99": 97, "Si85–N99–H163": 118}, "imaginary_wavenumber_per_cm": 785, "bonded_neighbours_Å": {"Si85": "O157 1.67, O159 2.00, N99 1.73, N94 1.74, N79 1.97", "N99": "H132 1.02, Si72 1.69, Si85 1.73", "O159": "H161 0.96, Si85 2.00", "H160": "N162 1.06", "N162": "H164 1.01, H165 1.02, H160 1.06, H163 1.30", "H163": "N162 1.30, N140 1.30"}, "bader_charges_e": {"Si85": 3.13, "N99": -1.97, "O159": -1.4, "H160": 0.57, "N162": -1.35, "H163": 0.52}, "gap_eV": {"r²SCAN+rVV10": 3.38, "HSE06-D3(BJ)": 3.83}, "dipole_e_Å": 0.95, "other_bonds_since_the_reactants": "N140–H163 formed"}, {"state": "intermediate 1", "is": "a minimum", "energy_eV": 0.79, "lengths_Å": {"Si85–O159": 1.86, "N162–H160": 1.02, "N99–H163": 2.92, "O159–H160": 2.53, "N162–H163": 1.76, "Si85–N99": 1.75}, "other_bonds_since_the_reactants": "N140–H163 formed"}, {"state": "intermediate 2", "is": "a minimum", "energy_eV": 0.79, "lengths_Å": {"Si85–O159": 1.86, "N162–H160": 1.02, "N99–H163": 1.86, "O159–H160": 2.45, "N162–H163": 2.99, "Si85–N99": 1.75}, "other_bonds_since_the_reactants": "N140–H163 formed"}, {"state": "saddle 2", "is": "a saddle", "energy_eV": 0.84, "lengths_Å": {"Si85–O159": 1.84, "N162–H160": 1.02, "N99–H163": 1.34, "O159–H160": 2.36, "N162–H163": 3.07, "Si85–N99": 1.8}, "angles_deg": {"H160–O159–Si85": 130, "N99–Si85–O159": 82, "O159–H160–N162": 154, "H163–N162–H160": 61, "N162–H163–N99": 106, "Si85–N99–H163": 108}, "imaginary_wavenumber_per_cm": 735, "bonded_neighbours_Å": {"Si85": "O157 1.68, O159 1.84, N94 1.74, N99 1.80, N79 2.01", "N99": "H132 1.03, H163 1.34, Si72 1.73, Si85 1.80", "O159": "H161 0.96, Si85 1.84", "H160": "N162 1.02", "N162": "H164 1.01, H165 1.02, H160 1.02", "H163": "N140 1.25, N99 1.34"}, "bader_charges_e": {"Si85": 3.13, "N99": -1.89, "O159": -1.41, "H160": 0.47, "N162": -1.34, "H163": 0.51}, "gap_eV": {"r²SCAN+rVV10": 3.62, "HSE06-D3(BJ)": 4.11}, "dipole_e_Å": 0.74, "other_bonds_since_the_reactants": "N140–H163 formed"}, {"state": "the path's end", "is": "a minimum", "energy_eV": 0.7, "lengths_Å": {"Si85–O159": 1.8, "N162–H160": 1.02, "N99–H163": 1.06, "O159–H160": 2.56, "N162–H163": 3.28, "Si85–N99": 1.88}, "bonded_neighbours_Å": {"Si85": "O157 1.70, O159 1.80, N94 1.74, N99 1.88, N79 1.93", "N99": "H132 1.04, H163 1.06, Si72 1.76, Si85 1.88", "O159": "H161 0.96, Si85 1.80", "H160": "N162 1.02", "N162": "H164 1.01, H160 1.02, H165 1.02", "H163": "N99 1.06"}, "bader_charges_e": {"Si85": 3.13, "N99": -1.83, "O159": -1.42, "H160": 0.46, "N162": -1.32, "H163": 0.53}, "gap_eV": {"r²SCAN+rVV10": 3.73, "HSE06-D3(BJ)": 4.22}, "dipole_e_Å": 0.67}, {"state": "the surface after the step", "is": "a minimum", "lengths_Å": {"Si85–O159": 1.77, "N99–H163": 1.03, "Si85–N99": 1.93}, "stiff_vibrations_per_cm": [1584, 1625, 3100, 3316, 3455, 3611, 3673, 3796], "bonded_neighbours_Å": {"Si85": "O157 1.74, O159 1.77, N94 1.76, N79 1.85, N99 1.93", "N99": "H163 1.03, H132 1.04, Si72 1.74, Si85 1.93", "O159": "H161 0.96, Si85 1.77", "H163": "N99 1.03"}, "bader_charges_e": {"Si85": 3.14, "N99": -1.79, "O159": -1.44, "H163": 0.49}, "gap_eV": {"r²SCAN+rVV10": 3.8, "HSE06-D3(BJ)": 4.3}, "band_edges_from_the_vacuum_eV": {"r²SCAN+rVV10": {"highest_filled": -4.39, "lowest_empty": -0.6}, "HSE06-D3(BJ)": {"highest_filled": -4.99, "lowest_empty": -0.69}}, "dipole_e_Å": 0.63}, {"state": "the leaving gas", "is": "a molecule of NH₃", "lengths_Å": {"N162–H160": 1.01}, "stiff_vibrations_per_cm": [1661, 1662, 3443, 3564, 3565], "bonded_neighbours_Å": {"H160": "N162 1.01", "N162": "H165 1.01, H164 1.01, H160 1.01"}, "bader_charges_e": {"H160": 0.39, "N162": -1.2}, "homo_lumo_gap_eV": {"r²SCAN+rVV10": 6.21, "HSE06-D3(BJ)": 6.76}}]}, "structures": {"about": "Positions in Å of the reacting groups and the atoms that hold them, with the vacuum along +z. The minima and saddles are r²SCAN+rVV10's. The slab is periodic in its plane, so two bonded atoms may be printed a cell apart.", "the path's start": "Si72 -1.16 2.41 11.56; N79 1.94 1.37 11.54; Si85 1.53 2.22 12.99; N94 2.18 3.79 13.15; N99 -0.16 2.42 12.94; H132 -0.49 3.12 13.62; N140 -2.21 1.09 14.44; O157 2.01 1.36 14.31; O159 1.21 3.17 16.51; H160 0.25 3.06 16.62; H161 1.49 2.47 15.91; N162 -1.68 3.38 16.52; H163 -2.12 2.84 15.77; H164 -2.31 3.36 17.31; H165 -1.64 4.33 16.18", "saddle 1": "Si72 -1.15 2.40 11.53; N79 1.88 1.39 11.64; Si85 1.45 2.23 13.36; N94 2.18 3.80 13.19; N99 -0.22 2.38 12.94; H132 -0.64 3.04 13.59; N140 -2.04 0.90 14.47; O157 2.39 1.17 14.25; O159 0.72 2.64 15.19; H160 -0.85 3.07 15.66; H161 1.32 2.17 15.77; N162 -1.91 3.14 15.69; H163 -2.18 2.05 15.04; H164 -2.24 3.13 16.65; H165 -2.21 4.01 15.25", "saddle 2": "Si72 -1.17 2.41 11.51; N79 1.86 1.38 11.66; Si85 1.47 2.23 13.43; N94 2.18 3.79 13.18; N99 -0.26 2.40 12.98; H132 -0.54 3.23 13.51; N140 -1.90 0.96 14.33; O157 2.51 1.16 14.22; O159 0.78 2.54 15.11; H160 -1.33 3.39 15.76; H161 1.40 2.14 15.72; N162 -2.34 3.34 15.86; H163 -0.98 1.58 13.75; H164 -2.56 3.38 16.85; H165 -2.75 4.17 15.43", "the path's end": "Si72 -1.20 2.41 11.48; N79 1.87 1.37 11.66; Si85 1.56 2.18 13.39; N94 2.21 3.78 13.17; N99 -0.25 2.44 12.95; H132 -0.45 3.32 13.46; N140 -2.02 0.89 14.42; O157 2.71 1.20 14.16; O159 0.80 2.33 15.02; H160 -1.38 3.44 15.76; H161 1.46 1.99 15.64; N162 -2.39 3.41 15.91; H163 -0.76 1.76 13.59; H164 -2.56 3.47 16.91; H165 -2.80 4.23 15.47"}, "notes_on_the_results": {"doubts": ["Another proposed path, which might be lower, came to nothing in DFT. It reacted in another way first."]}, "run_times": ["relaxations with the learned potential PET-MAD and D3(BJ) (158 atoms): 111 s on 8 vCPUs (AMD EPYC).", "search for the lowest product with the learned potential PET-MAD and D3(BJ), 3 runs (161 to 165 atoms): 556 to 998 s each on 16 vCPUs (AMD EPYC).", "search for the step's paths with the learned potential PET-MAD and D3(BJ) (165 atoms): 11,256 s on 16 vCPUs (AMD EPYC).", "starts for a second search with the learned potential PET-MAD and D3(BJ) (165 atoms): 679 s on 8 vCPUs (AMD EPYC).", "searches for saddles and their ends with a learned potential, and not DFT (165 atoms): 115 s on one shared H100.", "single points on a second search's paths with the learned potential PET-MAD and D3(BJ) (165 atoms): 248 s on 4 vCPUs (Intel Xeon).", "first guesses at the step's saddles with the learned potential PET-MAD and D3(BJ) (161 atoms): 467 s on 16 vCPUs (AMD EPYC).", "relaxations with a learned potential, and not DFT (161 atoms): 36 s on one shared H100.", "checks of the proposed structures with the learned potential PET-MAD and D3(BJ) (161 atoms): 24 s on 8 vCPUs (AMD EPYC).", "search for adsorbed complexes with the learned potential PET-MAD and D3(BJ), 4 runs (165 atoms): 698 to 1,156 s each on 16 vCPUs (AMD EPYC, Intel Xeon).", "single points of a molecule or a capped cluster in HSE06-D3(BJ), ωB97M-V, r²SCAN+rVV10, in a triple-zeta basis, in PySCF, 4 runs (3 to 22 atoms): 8 to 126 s each on 8 vCPUs (AMD EPYC).", "CCSD(T) of a molecule or a capped cluster in a triple-zeta basis, with MP2 in a quadruple-zeta one, in PySCF (22 atoms): 1,020 s on 16 vCPUs (AMD EPYC).", "CCSD(T) of a molecule or a capped cluster in a triple-zeta basis, with MP2 in a quadruple-zeta one, in PySCF, 3 runs (3 to 4 atoms): 6 to 10 s each on 8 vCPUs (AMD EPYC)."]}